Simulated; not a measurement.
{"series": "dissociative adsorption, as the crystal changes (reaction: Ge₂H₆(g) → GeH₃* + GeH₃*; face: (001)-2×1; cover of the other sites: H; strain: that of growth on Si; at the two atoms of one dimer (bare Si and bare Ge))", "what_changes": "the crystal", "about": "These values are gathered from the members' own records, and the series may have further members that aren't given here. A pair of members is compared in the methods that have both. The methods disagree on it if two put it in opposite orders, each by more than any stated margin, and it's otherwise too close to tell if one is within that margin. Signs are counted likewise. A percentage is null where the mean size is within the margin. Agreement between methods doesn't show that they're right.", "quantities": [{"quantity": "the barrier from the lowest earlier minimum on the surface to the saddle, in eV", "methods_and_checks": [{"for": ["Si", "Si₀.₇₅Ge₀.₂₅"], "about": "Plane-wave PAW DFT on slabs in the DFT code, with no zero-point terms. A learned potential proposed the structures, r²SCAN+rVV10 converged them, and any other method is a single point on those. This sort of step missed our check against measurements. Against 3 measured activation energies of hydrides' and HCl's sticking on Si(001) and Ge(001), with zero-point terms added and the lowest of our mechanisms for each, r²SCAN+rVV10 was off by 0.33 eV on average (98% of their mean size), and too low in each. On the same structures the error was 0.26 eV (77%) in HSE06-D3(BJ), 0.21 eV (62%) in rev-vdW-DF2, 0.19 eV (57%) in RPBE. An apparent activation energy of sticking is only a rough measure of the saddle's energy from the gas. RPBE has no dispersion term, so can put a state that dispersion binds, as it does a large adsorbed molecule, far too high. The methods' agreement is therefore also counted without it."}, {"for": ["Si₀.₅Ge₀.₅"], "about": "Plane-wave PAW DFT on slabs in the DFT code, with no zero-point terms. A learned potential proposed the structures, r²SCAN+rVV10 converged them, and any other method is a single point on those. This sort of step missed our check against measurements. Against 3 measured activation energies of hydrides' and HCl's sticking on Si(001) and Ge(001), with zero-point terms added and the lowest of our mechanisms for each, r²SCAN+rVV10 was off by 0.33 eV on average (98% of their mean size), and too low in each. On the same structures the error was 0.26 eV (77%) in HSE06-D3(BJ), 0.21 eV (62%) in rev-vdW-DF2, 0.19 eV (57%) in RPBE. An apparent activation energy of sticking is only a rough measure of the saddle's energy from the gas. RPBE has no dispersion term, so can put a state that dispersion binds, as it does a large adsorbed molecule, far too high. The methods' agreement is therefore also counted without it. A value “on a cluster” is a hybrid's on the slab, corrected to the named method on a cluster that is cut from it, and so isn't independent of that hybrid's."}], "members": [{"member": "Si", "note": "Its own record lists a doubt. Its reaction energy is for the product in which GeH₃ goes to the Ge atom and GeH₃ to the Si atom, and its other values are for a path on which GeH₃ goes to the Si atom and GeH₃ to the Ge atom.", "r²SCAN+rVV10": 0.74, "HSE06-D3(BJ)": 0.76, "rev-vdW-DF2": 0.69, "RPBE": 0.72, "ωB97M-V": 0.93}, {"member": "Si₀.₅Ge₀.₅", "note": "Its own record lists a doubt.", "r²SCAN+rVV10": 0.83, "HSE06-D3(BJ)": 0.9, "rev-vdW-DF2": 0.82, "RPBE": 0.62, "ωB97M-V on a cluster": 1.05}, {"member": "Si₀.₇₅Ge₀.₂₅", "note": "Its own record lists a doubt.", "r²SCAN+rVV10": 0.81, "HSE06-D3(BJ)": 0.87, "rev-vdW-DF2": 0.79, "RPBE": 0.62, "ωB97M-V": 1.01}], "agreement": {"margin": 0.03, "all methods but RPBE and ωB97M-V on a cluster": {"on_each_member's_sign": {"agree": 3, "disagree": 0}, "on_each_pair's_order": {"agree": 2, "disagree": 0, "too_close_to_tell": 1}}, "all methods": {"on_each_member's_sign": {"agree": 3, "disagree": 0}, "on_each_pair's_order": {"agree": 0, "disagree": 2, "too_close_to_tell": 1}}, "HSE06-D3(BJ) against r²SCAN+rVV10": {"on_each_member's_sign": {"agree": 3, "disagree": 0}, "on_each_pair's_order": {"agree": 2, "disagree": 0, "too_close_to_tell": 1}, "mean_difference": 0.05, "mean_absolute_difference_as_percent_of_the_mean_size": 6.3, "mean_absolute_difference_in_changes_between_members_as_percent_of_their_mean_size": 55.6}, "rev-vdW-DF2 against r²SCAN+rVV10": {"on_each_member's_sign": {"agree": 3, "disagree": 0}, "on_each_pair's_order": {"agree": 2, "disagree": 0, "too_close_to_tell": 1}, "mean_difference": -0.0267, "mean_absolute_difference_as_percent_of_the_mean_size": 3.4, "mean_absolute_difference_in_changes_between_members_as_percent_of_their_mean_size": 44.4}, "ωB97M-V against r²SCAN+rVV10": {"on_each_member's_sign": {"agree": 2, "disagree": 0}, "on_each_pair's_order": {"agree": 1, "disagree": 0}, "mean_difference": 0.195, "mean_absolute_difference_as_percent_of_the_mean_size": 25.2, "mean_absolute_difference_in_changes_between_members_as_percent_of_their_mean_size": 14.3}, "RPBE against r²SCAN+rVV10": {"on_each_member's_sign": {"agree": 3, "disagree": 0}, "on_each_pair's_order": {"agree": 0, "disagree": 2, "too_close_to_tell": 1}, "mean_difference": -0.14, "mean_absolute_difference_as_percent_of_the_mean_size": 17.6, "mean_absolute_difference_in_changes_between_members_as_percent_of_their_mean_size": 211.1}}}, {"quantity": "the largest rise on the whole way from the reactants to the products, any desorption included, in eV", "methods_and_checks": [{"for": ["Si", "Si₀.₇₅Ge₀.₂₅"], "about": "Plane-wave PAW DFT on slabs in the DFT code, with no zero-point terms. A learned potential proposed the structures, r²SCAN+rVV10 converged them, and any other method is a single point on those. This sort of step missed our check against measurements. Against 3 measured activation energies of hydrides' and HCl's sticking on Si(001) and Ge(001), with zero-point terms added and the lowest of our mechanisms for each, r²SCAN+rVV10 was off by 0.33 eV on average (98% of their mean size), and too low in each. On the same structures the error was 0.26 eV (77%) in HSE06-D3(BJ), 0.21 eV (62%) in rev-vdW-DF2, 0.19 eV (57%) in RPBE. An apparent activation energy of sticking is only a rough measure of the saddle's energy from the gas. RPBE has no dispersion term, so can put a state that dispersion binds, as it does a large adsorbed molecule, far too high. The methods' agreement is therefore also counted without it."}, {"for": ["Si₀.₅Ge₀.₅"], "about": "Plane-wave PAW DFT on slabs in the DFT code, with no zero-point terms. A learned potential proposed the structures, r²SCAN+rVV10 converged them, and any other method is a single point on those. This sort of step missed our check against measurements. Against 3 measured activation energies of hydrides' and HCl's sticking on Si(001) and Ge(001), with zero-point terms added and the lowest of our mechanisms for each, r²SCAN+rVV10 was off by 0.33 eV on average (98% of their mean size), and too low in each. On the same structures the error was 0.26 eV (77%) in HSE06-D3(BJ), 0.21 eV (62%) in rev-vdW-DF2, 0.19 eV (57%) in RPBE. An apparent activation energy of sticking is only a rough measure of the saddle's energy from the gas. RPBE has no dispersion term, so can put a state that dispersion binds, as it does a large adsorbed molecule, far too high. The methods' agreement is therefore also counted without it. A value “on a cluster” is a hybrid's on the slab, corrected to the named method on a cluster that is cut from it, and so isn't independent of that hybrid's."}], "members": [{"member": "Si", "note": "Its own record lists a doubt. Its reaction energy is for the product in which GeH₃ goes to the Ge atom and GeH₃ to the Si atom, and its other values are for a path on which GeH₃ goes to the Si atom and GeH₃ to the Ge atom.", "r²SCAN+rVV10": 0.74, "HSE06-D3(BJ)": 0.76, "rev-vdW-DF2": 0.69, "RPBE": 0.77, "ωB97M-V": 0.93}, {"member": "Si₀.₅Ge₀.₅", "note": "Its own record lists a doubt.", "r²SCAN+rVV10": 0.83, "HSE06-D3(BJ)": 0.9, "rev-vdW-DF2": 0.82, "RPBE": 0.82, "ωB97M-V on a cluster": 1.05}, {"member": "Si₀.₇₅Ge₀.₂₅", "note": "Its own record lists a doubt.", "r²SCAN+rVV10": 0.81, "HSE06-D3(BJ)": 0.87, "rev-vdW-DF2": 0.79, "RPBE": 0.82, "ωB97M-V": 1.01}], "agreement": {"margin": 0.03, "all methods but RPBE and ωB97M-V on a cluster": {"on_each_member's_sign": {"agree": 3, "disagree": 0}, "on_each_pair's_order": {"agree": 2, "disagree": 0, "too_close_to_tell": 1}}, "all methods": {"on_each_member's_sign": {"agree": 3, "disagree": 0}, "on_each_pair's_order": {"agree": 2, "disagree": 0, "too_close_to_tell": 1}}, "HSE06-D3(BJ) against r²SCAN+rVV10": {"on_each_member's_sign": {"agree": 3, "disagree": 0}, "on_each_pair's_order": {"agree": 2, "disagree": 0, "too_close_to_tell": 1}, "mean_difference": 0.05, "mean_absolute_difference_as_percent_of_the_mean_size": 6.3, "mean_absolute_difference_in_changes_between_members_as_percent_of_their_mean_size": 55.6}, "rev-vdW-DF2 against r²SCAN+rVV10": {"on_each_member's_sign": {"agree": 3, "disagree": 0}, "on_each_pair's_order": {"agree": 2, "disagree": 0, "too_close_to_tell": 1}, "mean_difference": -0.0267, "mean_absolute_difference_as_percent_of_the_mean_size": 3.4, "mean_absolute_difference_in_changes_between_members_as_percent_of_their_mean_size": 44.4}, "ωB97M-V against r²SCAN+rVV10": {"on_each_member's_sign": {"agree": 2, "disagree": 0}, "on_each_pair's_order": {"agree": 1, "disagree": 0}, "mean_difference": 0.195, "mean_absolute_difference_as_percent_of_the_mean_size": 25.2, "mean_absolute_difference_in_changes_between_members_as_percent_of_their_mean_size": 14.3}, "RPBE against r²SCAN+rVV10": {"on_each_member's_sign": {"agree": 3, "disagree": 0}, "on_each_pair's_order": {"agree": 2, "disagree": 0, "too_close_to_tell": 1}, "mean_difference": 0.01, "mean_absolute_difference_as_percent_of_the_mean_size": 2.1, "mean_absolute_difference_in_changes_between_members_as_percent_of_their_mean_size": 44.4}}}, {"quantity": "the saddle's energy from the gas, in eV", "methods_and_checks": [{"for": ["Si", "Si₀.₇₅Ge₀.₂₅"], "about": "Plane-wave PAW DFT on slabs in the DFT code, with no zero-point terms. A learned potential proposed the structures, r²SCAN+rVV10 converged them, and any other method is a single point on those. This sort of step missed our check against measurements. Against 3 measured activation energies of hydrides' and HCl's sticking on Si(001) and Ge(001), with zero-point terms added and the lowest of our mechanisms for each, r²SCAN+rVV10 was off by 0.33 eV on average (98% of their mean size), and too low in each. On the same structures the error was 0.26 eV (77%) in HSE06-D3(BJ), 0.21 eV (62%) in rev-vdW-DF2, 0.19 eV (57%) in RPBE. An apparent activation energy of sticking is only a rough measure of the saddle's energy from the gas. RPBE has no dispersion term, so can put a state that dispersion binds, as it does a large adsorbed molecule, far too high. The methods' agreement is therefore also counted without it."}, {"for": ["Si₀.₅Ge₀.₅"], "about": "Plane-wave PAW DFT on slabs in the DFT code, with no zero-point terms. A learned potential proposed the structures, r²SCAN+rVV10 converged them, and any other method is a single point on those. This sort of step missed our check against measurements. Against 3 measured activation energies of hydrides' and HCl's sticking on Si(001) and Ge(001), with zero-point terms added and the lowest of our mechanisms for each, r²SCAN+rVV10 was off by 0.33 eV on average (98% of their mean size), and too low in each. On the same structures the error was 0.26 eV (77%) in HSE06-D3(BJ), 0.21 eV (62%) in rev-vdW-DF2, 0.19 eV (57%) in RPBE. An apparent activation energy of sticking is only a rough measure of the saddle's energy from the gas. RPBE has no dispersion term, so can put a state that dispersion binds, as it does a large adsorbed molecule, far too high. The methods' agreement is therefore also counted without it. A value “on a cluster” is a hybrid's on the slab, corrected to the named method on a cluster that is cut from it, and so isn't independent of that hybrid's."}], "members": [{"member": "Si", "note": "Its own record lists a doubt. Its reaction energy is for the product in which GeH₃ goes to the Ge atom and GeH₃ to the Si atom, and its other values are for a path on which GeH₃ goes to the Si atom and GeH₃ to the Ge atom.", "r²SCAN+rVV10": 0.19, "HSE06-D3(BJ)": 0.05, "rev-vdW-DF2": 0.18, "RPBE": 0.77, "ωB97M-V": 0.29}, {"member": "Si₀.₅Ge₀.₅", "note": "Its own record lists a doubt.", "r²SCAN+rVV10": 0.21, "HSE06-D3(BJ)": 0.07, "rev-vdW-DF2": 0.24, "RPBE": 0.82, "ωB97M-V on a cluster": 0.31}, {"member": "Si₀.₇₅Ge₀.₂₅", "note": "Its own record lists a doubt.", "r²SCAN+rVV10": 0.22, "HSE06-D3(BJ)": 0.08, "rev-vdW-DF2": 0.23, "RPBE": 0.82, "ωB97M-V": 0.32}], "agreement": {"margin": 0.03, "all methods but RPBE and ωB97M-V on a cluster": {"on_each_member's_sign": {"agree": 3, "disagree": 0}, "on_each_pair's_order": {"agree": 0, "disagree": 0, "too_close_to_tell": 3}}, "all methods": {"on_each_member's_sign": {"agree": 3, "disagree": 0}, "on_each_pair's_order": {"agree": 0, "disagree": 0, "too_close_to_tell": 3}}, "HSE06-D3(BJ) against r²SCAN+rVV10": {"on_each_member's_sign": {"agree": 3, "disagree": 0}, "on_each_pair's_order": {"agree": 0, "disagree": 0, "too_close_to_tell": 3}, "mean_difference": -0.14, "mean_absolute_difference_as_percent_of_the_mean_size": 67.7, "mean_absolute_difference_in_changes_between_members_as_percent_of_their_mean_size": null}, "rev-vdW-DF2 against r²SCAN+rVV10": {"on_each_member's_sign": {"agree": 3, "disagree": 0}, "on_each_pair's_order": {"agree": 0, "disagree": 0, "too_close_to_tell": 3}, "mean_difference": 0.01, "mean_absolute_difference_as_percent_of_the_mean_size": 8.1, "mean_absolute_difference_in_changes_between_members_as_percent_of_their_mean_size": null}, "ωB97M-V against r²SCAN+rVV10": {"on_each_member's_sign": {"agree": 2, "disagree": 0}, "on_each_pair's_order": {"agree": 0, "disagree": 0, "too_close_to_tell": 1}, "mean_difference": 0.1, "mean_absolute_difference_as_percent_of_the_mean_size": 48.8, "mean_absolute_difference_in_changes_between_members_as_percent_of_their_mean_size": null}, "RPBE against r²SCAN+rVV10": {"on_each_member's_sign": {"agree": 3, "disagree": 0}, "on_each_pair's_order": {"agree": 0, "disagree": 0, "too_close_to_tell": 3}, "mean_difference": 0.597, "mean_absolute_difference_as_percent_of_the_mean_size": 288.7, "mean_absolute_difference_in_changes_between_members_as_percent_of_their_mean_size": null}}}, {"quantity": "the adsorption energy, in eV", "methods_and_checks": [{"for": ["Si", "Si₀.₇₅Ge₀.₂₅"], "about": "Plane-wave PAW DFT on slabs in the DFT code, with no zero-point terms. A learned potential proposed the structures, r²SCAN+rVV10 converged them, and any other method is a single point on those. This sort of step missed our check against measurements. Against 3 measured activation energies of hydrides' and HCl's sticking on Si(001) and Ge(001), with zero-point terms added and the lowest of our mechanisms for each, r²SCAN+rVV10 was off by 0.33 eV on average (98% of their mean size), and too low in each. On the same structures the error was 0.26 eV (77%) in HSE06-D3(BJ), 0.21 eV (62%) in rev-vdW-DF2, 0.19 eV (57%) in RPBE. An apparent activation energy of sticking is only a rough measure of the saddle's energy from the gas. RPBE has no dispersion term, so can put a state that dispersion binds, as it does a large adsorbed molecule, far too high. The methods' agreement is therefore also counted without it."}, {"for": ["Si₀.₅Ge₀.₅"], "about": "Plane-wave PAW DFT on slabs in the DFT code, with no zero-point terms. A learned potential proposed the structures, r²SCAN+rVV10 converged them, and any other method is a single point on those. This sort of step missed our check against measurements. Against 3 measured activation energies of hydrides' and HCl's sticking on Si(001) and Ge(001), with zero-point terms added and the lowest of our mechanisms for each, r²SCAN+rVV10 was off by 0.33 eV on average (98% of their mean size), and too low in each. On the same structures the error was 0.26 eV (77%) in HSE06-D3(BJ), 0.21 eV (62%) in rev-vdW-DF2, 0.19 eV (57%) in RPBE. An apparent activation energy of sticking is only a rough measure of the saddle's energy from the gas. RPBE has no dispersion term, so can put a state that dispersion binds, as it does a large adsorbed molecule, far too high. The methods' agreement is therefore also counted without it. A value “on a cluster” is a hybrid's on the slab, corrected to the named method on a cluster that is cut from it, and so isn't independent of that hybrid's."}], "members": [{"member": "Si", "note": "Its own record lists a doubt. Its reaction energy is for the product in which GeH₃ goes to the Ge atom and GeH₃ to the Si atom, and its other values are for a path on which GeH₃ goes to the Si atom and GeH₃ to the Ge atom.", "r²SCAN+rVV10": -0.55, "HSE06-D3(BJ)": -0.7, "rev-vdW-DF2": -0.51, "RPBE": 0.05, "ωB97M-V": -0.64}, {"member": "Si₀.₅Ge₀.₅", "note": "Its own record lists a doubt.", "r²SCAN+rVV10": -0.63, "HSE06-D3(BJ)": -0.83, "rev-vdW-DF2": -0.58, "RPBE": 0.2, "ωB97M-V on a cluster": -0.74}, {"member": "Si₀.₇₅Ge₀.₂₅", "note": "Its own record lists a doubt.", "r²SCAN+rVV10": -0.59, "HSE06-D3(BJ)": -0.78, "rev-vdW-DF2": -0.56, "RPBE": 0.21, "ωB97M-V": -0.69}], "agreement": {"margin": 0.03, "all methods but RPBE and ωB97M-V on a cluster": {"on_each_member's_sign": {"agree": 3, "disagree": 0}, "on_each_pair's_order": {"agree": 2, "disagree": 0, "too_close_to_tell": 1}}, "all methods": {"on_each_member's_sign": {"agree": 0, "disagree": 3}, "on_each_pair's_order": {"agree": 0, "disagree": 2, "too_close_to_tell": 1}}, "HSE06-D3(BJ) against r²SCAN+rVV10": {"on_each_member's_sign": {"agree": 3, "disagree": 0}, "on_each_pair's_order": {"agree": 3, "disagree": 0}, "mean_difference": -0.18, "mean_absolute_difference_as_percent_of_the_mean_size": 30.5, "mean_absolute_difference_in_changes_between_members_as_percent_of_their_mean_size": 62.5}, "rev-vdW-DF2 against r²SCAN+rVV10": {"on_each_member's_sign": {"agree": 3, "disagree": 0}, "on_each_pair's_order": {"agree": 2, "disagree": 0, "too_close_to_tell": 1}, "mean_difference": 0.04, "mean_absolute_difference_as_percent_of_the_mean_size": 6.8, "mean_absolute_difference_in_changes_between_members_as_percent_of_their_mean_size": 25.0}, "ωB97M-V against r²SCAN+rVV10": {"on_each_member's_sign": {"agree": 2, "disagree": 0}, "on_each_pair's_order": {"agree": 1, "disagree": 0}, "mean_difference": -0.095, "mean_absolute_difference_as_percent_of_the_mean_size": 16.7, "mean_absolute_difference_in_changes_between_members_as_percent_of_their_mean_size": 25.0}, "RPBE against r²SCAN+rVV10": {"on_each_member's_sign": {"agree": 0, "disagree": 3}, "on_each_pair's_order": {"agree": 0, "disagree": 2, "too_close_to_tell": 1}, "mean_difference": 0.743, "mean_absolute_difference_as_percent_of_the_mean_size": 126.0, "mean_absolute_difference_in_changes_between_members_as_percent_of_their_mean_size": 287.5}}}, {"quantity": "the reaction energy, in eV", "methods_and_checks": [{"for": ["Si", "Si₀.₇₅Ge₀.₂₅"], "about": "Plane-wave PAW DFT on slabs in the DFT code, with no zero-point terms. A learned potential proposed the structures, r²SCAN+rVV10 converged them, and any other method is a single point on those. This sort of step missed our check against measurements. Against 3 measured activation energies of hydrides' and HCl's sticking on Si(001) and Ge(001), with zero-point terms added and the lowest of our mechanisms for each, r²SCAN+rVV10 was off by 0.33 eV on average (98% of their mean size), and too low in each. On the same structures the error was 0.26 eV (77%) in HSE06-D3(BJ), 0.21 eV (62%) in rev-vdW-DF2, 0.19 eV (57%) in RPBE. An apparent activation energy of sticking is only a rough measure of the saddle's energy from the gas. RPBE has no dispersion term, so can put a state that dispersion binds, as it does a large adsorbed molecule, far too high. The methods' agreement is therefore also counted without it."}, {"for": ["Si₀.₅Ge₀.₅"], "about": "Plane-wave PAW DFT on slabs in the DFT code, with no zero-point terms. A learned potential proposed the structures, r²SCAN+rVV10 converged them, and any other method is a single point on those. This sort of step missed our check against measurements. Against 3 measured activation energies of hydrides' and HCl's sticking on Si(001) and Ge(001), with zero-point terms added and the lowest of our mechanisms for each, r²SCAN+rVV10 was off by 0.33 eV on average (98% of their mean size), and too low in each. On the same structures the error was 0.26 eV (77%) in HSE06-D3(BJ), 0.21 eV (62%) in rev-vdW-DF2, 0.19 eV (57%) in RPBE. An apparent activation energy of sticking is only a rough measure of the saddle's energy from the gas. RPBE has no dispersion term, so can put a state that dispersion binds, as it does a large adsorbed molecule, far too high. The methods' agreement is therefore also counted without it. A value “on a cluster” is a hybrid's on the slab, corrected to the named method on a cluster that is cut from it, and so isn't independent of that hybrid's."}], "members": [{"member": "Si", "note": "Its own record lists a doubt. Its reaction energy is for the product in which GeH₃ goes to the Ge atom and GeH₃ to the Si atom, and its other values are for a path on which GeH₃ goes to the Si atom and GeH₃ to the Ge atom.", "r²SCAN+rVV10": -2.43, "HSE06-D3(BJ)": -2.64, "rev-vdW-DF2": -2.17, "RPBE": -1.54, "ωB97M-V": -2.57}, {"member": "Si₀.₅Ge₀.₅", "note": "Its own record lists a doubt.", "r²SCAN+rVV10": -2.36, "HSE06-D3(BJ)": -2.58, "rev-vdW-DF2": -2.03, "RPBE": -1.41}, {"member": "Si₀.₇₅Ge₀.₂₅", "note": "Its own record lists a doubt.", "r²SCAN+rVV10": -2.39, "HSE06-D3(BJ)": -2.61, "rev-vdW-DF2": -2.11, "RPBE": -1.49, "ωB97M-V": -2.53}], "agreement": {"margin": 0.03, "all methods but RPBE": {"on_each_member's_sign": {"agree": 3, "disagree": 0}, "on_each_pair's_order": {"agree": 1, "disagree": 0, "too_close_to_tell": 2}}, "all methods": {"on_each_member's_sign": {"agree": 3, "disagree": 0}, "on_each_pair's_order": {"agree": 1, "disagree": 0, "too_close_to_tell": 2}}, "HSE06-D3(BJ) against r²SCAN+rVV10": {"on_each_member's_sign": {"agree": 3, "disagree": 0}, "on_each_pair's_order": {"agree": 1, "disagree": 0, "too_close_to_tell": 2}, "mean_difference": -0.217, "mean_absolute_difference_as_percent_of_the_mean_size": 9.1, "mean_absolute_difference_in_changes_between_members_as_percent_of_their_mean_size": 14.3}, "rev-vdW-DF2 against r²SCAN+rVV10": {"on_each_member's_sign": {"agree": 3, "disagree": 0}, "on_each_pair's_order": {"agree": 2, "disagree": 0, "too_close_to_tell": 1}, "mean_difference": 0.29, "mean_absolute_difference_as_percent_of_the_mean_size": 12.1, "mean_absolute_difference_in_changes_between_members_as_percent_of_their_mean_size": 100.0}, "ωB97M-V against r²SCAN+rVV10": {"on_each_member's_sign": {"agree": 2, "disagree": 0}, "on_each_pair's_order": {"agree": 1, "disagree": 0}, "mean_difference": -0.14, "mean_absolute_difference_as_percent_of_the_mean_size": 5.8, "mean_absolute_difference_in_changes_between_members_as_percent_of_their_mean_size": 0.0}, "RPBE against r²SCAN+rVV10": {"on_each_member's_sign": {"agree": 3, "disagree": 0}, "on_each_pair's_order": {"agree": 2, "disagree": 0, "too_close_to_tell": 1}, "mean_difference": 0.913, "mean_absolute_difference_as_percent_of_the_mean_size": 38.2, "mean_absolute_difference_in_changes_between_members_as_percent_of_their_mean_size": 85.7}}}]}